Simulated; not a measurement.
{"formula": "Cs3Rb3CdI8", "space_group": "R-3m", "property": "relaxed structure and formation energy", "method": {"name": "r²SCAN+rVV10", "program": "our DFT code"}, "notes": ["A learned potential took the relaxation's first steps, and DFT finished it. No distortion of lower symmetry was looked for, except any that an order of spins or orbitals brings, so the crystal may be unstable against one.", "The values with spin–orbit coupling rest on a further run, with no atom moved. All the others leave it out. In our tests on six compounds, our DFT code and VASP differed by 0.01 eV per atom on average in the coupling's effect on the formation energy.", "The hull is built from a list of measured and predicted phases of these elements, in the same method. Most of those were relaxed by a learned potential and then loosely by DFT, which in a few left the potential's cell as it was.", "A label such as I1 counts that element's sites, in the structure's order.", "The formation energy is relative to bcc Cs, bcc Rb, hcp Cd and solid I₂.", "Our list of phases has no other structure of this formula, so none was compared.", "The gap of a halide in r²SCAN+rVV10 is typically 25 to 35% too narrow, by our tests.", "With spin–orbit coupling a gap in r²SCAN+rVV10 is usually too narrow, so it needn't be nearer the real one than the gap without."], "values": {"formation_energy_eV_per_atom": -1.502, "energy_above_hull_meV_per_atom": 57, "cohesive_energy_eV_per_atom": 2.69, "band_gap_eV": 3.14, "gap_is_direct": false, "least_direct_gap_eV": 3.18, "density_g_per_cm3": 3.69, "volume_Å3_per_atom": 53.54, "magnetic_order": "none", "formation_energy_with_spin_orbit_eV_per_atom": -1.488, "band_gap_with_spin_orbit_eV": 2.86, "least_direct_gap_with_spin_orbit_eV": 2.91, "dimensions_of_bonding": 3, "is_polar": false, "nearest_neighbours_Å": {"Cd–I": 3.05, "Rb–I": 3.61, "Cs–I": 3.77}, "neighbours": {"Cs": "6 I (2 at 3.77 and 4 at 3.82 Å) [CsI₆ octahedron, angles 69 to 111°]", "Rb": "6 I (2 at 3.61 and 4 at 3.67 Å) [RbI₆ octahedron, angles 72 to 108°]", "Cd": "6 I at 3.05 Å [CdI₆ octahedron]", "I1": "3 Rb at 3.61 Å and 3 Cs at 3.77 Å", "I2": "1 Cd at 3.05 Å, 2 Rb at 3.67 Å and 2 Cs at 3.82 Å"}, "lowest_mixture_of_other_formulas": [{"formula": "CsRb2CdI5", "space_group": "I4/mcm", "share_of_atoms": 0.6, "formation_energy_eV_per_atom": -1.416, "structure_is_from": "Alexandria"}, {"formula": "CsI", "space_group": "Pm-3m", "share_of_atoms": 0.267, "formation_energy_eV_per_atom": -1.802, "structure_is_from": "the Materials Project"}, {"formula": "RbI", "space_group": "Fm-3m", "share_of_atoms": 0.133, "formation_energy_eV_per_atom": -1.71, "structure_is_from": "the Materials Project"}], "energy_above_that_mixture_meV_per_atom": 57}, "structure": {"cell": {"a": 10.282, "c": 26.316}, "sites": [["Cs", "9d", 0.5, 0, 0.5], ["Rb", "9e", 0.5, 0, 0], ["Cd", "3a", 0, 0, 0], ["I", "6c", 0, 0, 0.2552], ["I", "18h", 0.1404, 0.8596, 0.0663]], "relaxed_in": "r²SCAN+rVV10", "before_relaxation": {"source": "a calculated one from the Alexandria database", "space_group": "R-3m", "cell": {"a": 10.565, "c": 26.586}, "sites": [["Cs", "9d", 0.5, 0, 0.5], ["Rb", "9e", 0.5, 0, 0], ["Cd", "3a", 0, 0, 0], ["I", "6c", 0, 0, 0.2546], ["I", "18h", 0.1392, 0.8608, 0.0659]]}}, "notes_on_the_results": {"notes": ["No moments survive from a start with parallel spins.", "The band gap is indirect, from the zone-boundary point k = (0, 0.5, 1) to Γ. The least direct gap lies at Γ. Here k is in the reciprocal axes of the conventional cell."], "on_the_method": {"known_error": "On compounds with a large volume per atom in our tests, it missed measured formation enthalpies by 0.06 eV per atom and volumes by 1.7% on average. Its competing phases and elements may have used any of our builds. Put on one zero, their energies agreed within 0.13 meV per atom in nine of ten, but about one magnetic run in fifty ended in another state."}}, "run_times": {"relaxation_and_ground_state": ["The learned potential PET-MAD, first guess at the structure, which DFT may not use (15 atoms): 9 s on 4 vCPUs (AMD EPYC).", "Our DFT code, r²SCAN+rVV10 single point, 2 runs (15 atoms): 12 s (2×2×2 k-mesh) and 28 s (16 k-points, spin-polarised) on 4 vCPUs (Intel Xeon).", "Our DFT code, r²SCAN+rVV10 relaxation, 2 runs (15 atoms): 14 s (16 k-points, 5 steps) and 15 s (4×4×4 k-mesh, 2 steps) on 16 vCPUs (Intel Xeon).", "Our DFT code, r²SCAN+rVV10 single point with band energies (15 atoms, 16 k-points, bands at 13 k-points): 12 s on 16 vCPUs (Intel Xeon).", "Our DFT code, r²SCAN+rVV10 single point with band energies (15 atoms, 16 k-points, bands at 8 k-points): 26 s on 4 vCPUs (Intel Xeon).", "Our DFT code, r²SCAN+rVV10+SOC single point with band energies, 2 runs (15 atoms, 2×2×2 k-mesh): 27 s (bands at 7 k-points) and 34 s (with a search for the band edges over many further k-points) on 16 vCPUs (Intel Xeon).", "Together these used 32 vCPU-minutes."]}}